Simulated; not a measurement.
{"formula": "Y2HfNiCu2Al3", "space_group": "Amm2", "property": "orbital make-up of the electronic states", "method": {"name": "r²SCAN, with Löwdin's projections of the states", "program": "our DFT code", "known_error": "In our tests on 61 crystals, our DFT code and VASP agreed within 0.05 eV on a centre and 1 point on a share nine times in ten, but another choice of orbitals often changes a share by 10 to 60% of itself, and typically moves a centre by 0.1 eV, or by 0.3 for an early metal's d and 0.7 for a metal's p."}, "notes": ["Our DFT code projects the states on free atoms' orbitals, made orthogonal by Löwdin's method, and our own script averages over energy, so counts and shares are approximate.", "A shell's centre is the mean energy of the middle 80% of its filled states, over all its element's atoms, and its marks are the means around their 10% and 90% points. Its count includes its share of the bonds, so a formally empty shell has one too.", "Energies are from the Fermi level, and states are counted down to −12 eV, or −17 for Y 4d, Hf 5d and Al 3p. A shell may have gaps between its marks, so its centre is a mean and needn't be a level. Weight in a distant band can pull a mark far out, and the centre too.", "Densities of states are of both spins, and are converged to about 5%, except beside narrow peaks and in dips. Those at the Fermi level are averaged over about 0.1 eV, so beside a steep edge they take in its tail.", "The rest of the states lies in shells that aren't named, such as most elements' outer s, or in no orbital, as between the atoms. Most metals' empty p shells aren't projected on, so their neighbours' counts and shares take in part of that weight.", "The d shell of Y is wide enough to take in part of the neighbours' states, so its weight in the filled states and at the Fermi level can be too high.", "These states are calculated without spin–orbit coupling, which would split Hf 5d."], "values": {"filled_shells": {"Y 4d": {"electrons_per_atom": 2.2, "centre_eV": -2.11, "lower_mark_eV": -5.0, "upper_mark_eV": -0.2}, "Hf 5d": {"electrons_per_atom": 3.0, "centre_eV": -2.1, "lower_mark_eV": -4.9, "upper_mark_eV": -0.2}, "Ni 3d": {"electrons_per_atom": 8.9, "centre_eV": -2.1, "lower_mark_eV": -3.0, "upper_mark_eV": -1.0}, "Cu 3d": {"electrons_per_atom": 9.6, "centre_eV": -3.49, "lower_mark_eV": -3.9, "upper_mark_eV": -2.8}, "Al 3p": {"electrons_per_atom": 2.5, "centre_eV": -2.67, "lower_mark_eV": -6.0, "upper_mark_eV": -0.4}}, "states_at_the_fermi_level_per_eV_per_atom": 0.67, "mean_states_per_eV_per_atom_in_ranges_from_the_fermi_level": {"−1.5 to 0 eV": 0.68, "−0.3 to 0 eV": 0.73, "0 to 0.3 eV": 0.63, "0 to 1.5 eV": 0.46}, "shares_at_the_fermi_level_percent": {"Y 4d": 31, "Al 3p": 24, "Hf 5d": 21, "Ni 3d": 6, "Cu 3d": 4, "the rest": 14}, "states_at_the_fermi_level_per_eV_per_atom_of_its_element": {"Y 4d": 0.94, "Hf 5d": 1.27, "Ni 3d": 0.35, "Cu 3d": 0.14, "Al 3p": 0.48}}, "structure": {"cell": {"a": 3.941, "b": 11.928, "c": 6.803}, "sites": [["Y", "4d", 0, 0.2055, 0], ["Hf", "2a", 0, 0, 0.39], ["Ni", "2a", 0, 0, 0.779], ["Cu", "4e", 0.5, 0.1565, 0.2987], ["Al", "2b", 0.5, 0, 0.032], ["Al", "4e", 0.5, 0.1136, 0.6722]], "relaxed_in": "r²SCAN", "starting_structure": "a calculated one from the Open Quantum Materials Database"}, "ground_state": {"method": "r²SCAN", "program": "our DFT code", "energy_above_hull_meV_per_atom": 43, "magnetic_order": "none"}, "notes_on_the_results": {"notes": ["Within 1.5 eV of the Fermi level the density of states, per eV and atom and averaged over about 0.1 eV, is highest (0.85) at −0.45 eV. Within 1.5 eV of the Fermi level it is lowest (0.25) at +0.85 eV."]}, "run_times": {"this_property": ["Our DFT code, r²SCAN single point with density of states (9 atoms, 324 k-points, 2,057-point k-mesh for the density of states): 43 s on 16 vCPUs (AMD EPYC)."]}}